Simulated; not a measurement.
{"formula": "BaVOF4", "space_group": "Fdd2", "property": "relaxed structure and formation energy", "method": {"name": "r²SCAN+U (U = 1 eV on V)", "program": "dft", "known_error": "On oxides and halides with a U in our tests, it missed measured formation enthalpies by 0.03 eV per atom and volumes by 1% on average. Its competing phases and elements may have used any of our builds. Put on one zero, their energies agreed within 0.13 meV per atom in nine of ten, but about one magnetic run in fifty ended in another state."}, "notes": ["The hull is built from a list of measured and predicted phases of these elements, in the same method. Most of those were relaxed by a learned potential and then loosely by DFT, which in a few left the potential's cell as it was.", "The energies of the metals with a U, and of O₂, F₂ and Cl₂, each have a shift that is fitted to measured formation enthalpies.", "In our tests on fluorides of Cr and Co, the method favoured the metal's higher valence by about 0.2 eV per metal atom, which bears on the energy above the hull.", "A label such as F1 counts that element's sites, in the structure's order.", "The formation energy is relative to bcc Ba, V's fitted energy, O₂'s fitted energy and F₂'s fitted energy.", "A real form can lie above another if it is made at high pressure or temperature. DFT can also misrank two forms, as r²SCAN puts rutile above anatase, and hcp Co above bcc.", "In our tests on five chlorides and bromides, the gap in r²SCAN with a U was up to 1.5 eV too narrow. We have tested no fluoride, whose gap may be several eV too narrow.", "r²SCAN+U can choose the wrong magnetic order, or give one to a crystal that really has none.", "A U can give moments to a compound with one d electron that really has none, as it does the metal SrVO₃, and VO₂, whose ions really pair."], "caution": "Some of these results are doubtful; see the notes after them.", "structure": {"cell": {"a": 7.869, "b": 27.661, "c": 7.36}, "sites": [["Ba", "16b", 0.0088, 0.1955, 0], ["V", "16b", -0.002, 0.1729, 0.5045], ["O", "16b", 0.0897, 0.4536, 0.8195], ["F", "16b", 0.0172, 0.1186, 0.6775], ["F", "16b", 0.0888, 0.2811, 0.8347], ["F", "16b", 0.083, 0.1376, 0.3018], ["F", "16b", 0.0861, 0.0493, 0.9205]], "relaxed_in": "r²SCAN+U (U = 1 eV on V)", "before_relaxation": {"source": "a measured one from the Crystallography Open Database", "space_group": "Fdd2", "cell": {"a": 7.92, "b": 27.608, "c": 7.375}, "sites": [["Ba", "16b", 0.0224, 0.1951, 0], ["V", "16b", 0.0047, 0.1726, 0.5015], ["O", "16b", 0.0817, 0.454, 0.8118], ["F", "16b", 0.0292, 0.1195, 0.681], ["F", "16b", 0.0841, 0.2814, 0.831], ["F", "16b", 0.0943, 0.137, 0.3001], ["F", "16b", 0.0984, 0.0477, 0.9191]]}}, "values": {"formation_energy_eV_per_atom": -3.494, "energy_above_hull_meV_per_atom": 15, "band_gap_eV": 2.34, "gap_is_direct": false, "least_direct_gap_eV": 2.36, "density_g_per_cm3": 4.65, "volume_Å3_per_atom": 14.3, "magnetic_order": "ferromagnetic", "kind_of_order_is_decided_in_this_method": false, "net_moment_μB_per_formula_unit": 1.0, "dimensions_of_bonding": 3, "is_polar": true, "nearest_neighbours_Å": {"V–O": 1.61, "V–F": 1.9, "Ba–F": 2.66}, "neighbours": {"Ba": "8 F at 2.66 to 3.19 Å and 2 O at 2.80 and 3.13 Å [2 more F at 3.36 to 3.45 Å]", "V": "1 O at 1.61 Å and 5 F (4 at 1.90 to 1.98 and 1 at 2.22 Å) [VOF₅ octahedron, uneven bonds, angles 80 to 103°]", "O": "1 V at 1.61 Å and 2 Ba at 2.80 and 3.13 Å", "F1": "2 V at 1.98 and 2.22 Å (128° apart) and 2 Ba at 2.75 and 3.19 Å", "F2, F3 and F4": "1 V at 1.90 to 1.92 Å and 2 Ba at 2.66 to 2.87 Å"}, "shortest_distances_of_other_pairs_Å": {"Ba–V": 3.64, "V–V": 3.78}, "lowest_mixture_of_other_formulas": [{"formula": "Ba2VOF6", "space_group": "Cc", "share_of_atoms": 0.451, "formation_energy_eV_per_atom": -3.727, "structure_is_by_analogy": true}, {"formula": "BaVF6", "space_group": "R-3m", "share_of_atoms": 0.301, "formation_energy_eV_per_atom": -3.564, "structure_is_by_analogy": true}, {"formula": "V6O13", "space_group": "C2/m", "share_of_atoms": 0.143, "formation_energy_eV_per_atom": -2.405, "structure_is_from": "the Materials Project"}, {"formula": "BaVF5", "space_group": "P2_12_12_1", "share_of_atoms": 0.105, "formation_energy_eV_per_atom": -3.684, "structure_is_by_analogy": true}], "energy_above_that_mixture_meV_per_atom": -10}, "measured": ["Measured at an unlisted temperature: a = 7.920 Å, b = 27.608 Å and c = 7.375 Å (Crosnier-Lopez et al., Zeitschrift für anorganische und allgemeine Chemie, 1994; COD 1000358). The relaxed volume is 0.7% smaller. In the measured cell, the relaxed fractional coordinates put every atom within 0.11 Å of its measured place.", "Measured: volume 14.40 Å³/atom (diffraction)."], "notes_on_the_results": {"notes": ["DFT reaches this structure both by itself and after a learned potential has taken the relaxation's first steps. No distortion of lower symmetry was looked for, except any that an order of spins or orbitals brings, so the crystal may be unstable against one.", "Another state ties with parallel spins, which are shown by convention.", "The lowest orders that were compared lie within 1 meV per magnetic atom of each other, so in this method the crystal would order only below about 10 K, if at all, unless other pairs of spins couple more strongly.", "Through its 2 O and 8 F, Ba shares edges with 3 Ba and 5 V, and corners with 4 Ba and 2 V. Through its 1 O and 5 F, V shares edges with 5 Ba, and corners with 2 Ba and 2 V (V–F–V 128°).", "The crystal lies 15 meV per atom above another structure of this formula, one built by analogy with a form of BaTiOF₄, in space group Pca2_1. That structure has a formation energy of −3.509 eV per atom and 13.8 Å³ per atom, and is listed with 28 atoms in its primitive cell. On its own mesh of k-points, that structure's gap is 1.4 eV in r²SCAN+U (a full calculation may find another magnetic order, and a gap that differs by about 1 eV).", "The magnetic order is undecided, since the lowest states are too close to rank with confidence.", "Occupations of the d shells' natural orbitals, out of 1 for each spin, with U = 1 eV on V: V, majority 0.99, 0.36, 0.28 × 2, 0.21 and minority 0.31, 0.22 × 2, 0.20, 0.08.", "The electrons with a U may settle in several states, and this is the lowest that a search found in this cell.", "The band gap is indirect, from the zone-boundary point k = (0.5, 0.5, 0.5) to Γ. Both edges of the gap belong to the majority spin. The least direct gap within one spin lies at the zone-boundary point k = (0.5, 0.5, 0.5). Here k is in the reciprocal axes of the conventional cell."]}, "run_times": {"relaxation_and_ground_state": ["The learned potential PET-OMat, first guess at the structure, which DFT may not use (28 atoms): 15 s on 4 vCPUs (AMD EPYC).", "r²SCAN+U single point, 10 runs (28 atoms): from 20 s (15 k-points, spin-polarised, light settings) to 43 s (25 k-points, spin-polarised) on 4 vCPUs (AMD EPYC), summing to 5.3 min.", "r²SCAN+U single point, 16 runs (spin-polarised): from 12 s (28 atoms, 25 k-points, light settings) to 66 s (28 atoms, 96 k-points) on 16 vCPUs, summing to 8.0 min.", "r²SCAN+U search for the lowest filling of the orbitals, 3 runs (28 atoms, 9 k-points, spin-polarised, light settings): 24 to 61 s each on 4 vCPUs (AMD EPYC), summing to 2.4 min.", "r²SCAN+U relaxation, 2 runs (28 atoms, 25 k-points, spin-polarised): 28 s (5 steps) and 35 s (7 steps) on 16 vCPUs (AMD EPYC).", "r²SCAN+U single point with band energies, 2 runs (28 atoms, 96 k-points, spin-polarised): 43 s (bands at 25 k-points) and 49 s (bands at 42 k-points) on 16 vCPUs (AMD EPYC).", "Together these used 3.3 vCPU-hours."]}}